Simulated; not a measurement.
{"formula": "Ru3AlGe2", "space_group": "Cmmm", "property": "optical response and colour of a metal", "method": {"name": "r²SCAN", "program": "dft", "known_error": "In our tests on 21 metals, its reflectance near 633 nm missed the measured one by 4 percentage points in the median, but by 19 to 28 in copper, TiN and AuAl₂, and in an earlier test by 38 in VN."}, "notes": ["The spectrum is that of independent particles, without local fields or spin–orbit coupling. The free electrons' damping isn't calculated, but taken as 0.1 eV. The transitions between bands are smeared by 0.1 eV, and their lifetimes, which would smooth peaks and dips, are left out.", "A reflectance is a flat surface's at normal incidence, and the colour is that of its mirror reflection in daylight. They and ε are means over polarisations. The film is free-standing and has that mean ε, and the sunlight is AM1.5G. The sphere is far smaller than the wavelength, and a value for a range is a mean over photon energy.", "The lowest plasmon is taken as the first energy at which ε₁ rises through zero with an ε₂ under 2, or under 5 if that zero is sharp. The strongest peak of energy loss can lie far higher. Over 8 eV ε₁ often grazes zero, so the plasmon can be many eV wide, and another zero could have counted. Its energy hasn't been tested against measurement."], "caution": "The crystal's structure or ground state is in some doubt; see the notes after the results.", "values": {"unscreened_plasma_energy_of_free_electrons_eV": 5.97, "least_unscreened_plasma_energy_over_polarisations_eV": 5.23, "polarisation_of_plasmon_and_onset": "along a", "lowest_plasmon_eV": 22.69, "interband_onset_eV": null, "reflectance_percent": {"450 nm": 50, "550 nm": 41, "633 nm": 37, "650 nm": 35}, "permittivity_at_633_nm": {"ε1": 8.9, "ε2": 9.9}, "interband_ε2": {"0.5 eV": 45, "0.75 eV": 11, "1 eV": 4.7, "1.25 eV": 3.2, "1.5 eV": 4.2, "2 eV": 10, "3 eV": 16, "5 eV": 6.9}, "colour_CIELAB": {"L*": 70, "a*": 0, "b*": -9, "C*": 9}, "sunlight_absorbed_by_an_opaque_piece_percent": 45, "daylight_through_a_10_nm_film_percent": 32, "width_of_hyperbolic_range_eV": 0.0, "absorption_of_a_small_sphere_in_water_um2_per_um3": {"400 to 700 nm": 11, "700 to 1350 nm": 12}, "mean_interband_ε2_from_800_to_2500_nm": 9.7}, "structure": {"cell": {"a": 4.212, "b": 12.751, "c": 2.995}, "sites": [["Ru", "2a", 0, 0, 0], ["Ru", "4i", 0, 0.3301, 0], ["Al", "2c", 0.5, 0, 0.5], ["Ge", "4j", 0, 0.1619, 0.5]], "relaxed_in": "r²SCAN", "starting_structure": "a guess, made by putting other elements into another crystal's structure, and relaxing or resizing it with learned potentials"}, "ground_state": {"method": "r²SCAN", "program": "dft", "energy_above_hull_meV_per_atom": 9, "magnetic_order": "none"}, "notes_on_the_results": {"notes": ["The free electrons' plasma energy is 5.97 eV (6.4 along a, 5.2 along b and 6.2 along c). The plasmon is given for light polarised along a, where the crystal conducts best. That polarisation's ε₁ first rises through zero at 1.56 eV, but with an ε₂ of 5.7 that is too damped to count as a plasmon. The lowest zero that is sharp, or has little loss, is the plasmon at 22.69 eV.", "Up to 8 eV, the mean ε₂ of the transitions between bands has local peaks of 20 at 2.8 eV and 12 at 7.3 eV. For light polarised along a, the ε₂ of the transitions between bands is already over 1 at 0.3 eV, the lowest energy that is looked at, so no onset is given. A clear window, in which it stays under 1 just above the plasmon, is looked for only where the plasmon lies under 5 eV.", "Between 0.5 and 5 eV, a small sphere of it in water absorbs with its most prominent peak at 1.43 eV, where its cross-section for each volume is 30 μm² per μm³ and ε is −3.8 + 4.8i for the polarisation that absorbs most. By 5 eV that cross-section has risen further, to 53. The sphere's plasmon needs ε₁ near −3.5 and a small ε₂.", "From 3.82 eV to 4.10 eV, ε₁ is negative for one polarisation and positive for another, and that is the widest of several such stretches. But to count as hyperbolic it has to be larger in size than ε₂ in both, and no such range is 0.05 eV wide. Within that stretch it comes nearest at 4.07 eV, where ε is −0.46 + 12i along a, −0.40 + 13i along b and 0.54 + 14i along c.", "The remaining notes are on the crystal's structure and ground state.", "Learned potentials relaxed some other structures of this formula and put them higher, and DFT didn't calculate them, so one may still be lower."]}, "run_times": {"this_property": ["r²SCAN single point with independent-particle optics (6 atoms, 720 k-points, 180-point k-mesh for the optics, 81 bands, k·p interpolation between the k-points): 82 s on 4 vCPUs (Intel Xeon)."]}}